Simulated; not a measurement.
{"material": "amorphous Ge₀.₇Ga₀.₃O₁.₈₅ on 4H-SiC", "family": "amorphous insulators on GaN and silicon carbide", "design": {"channel": "4H-SiC", "host": "Ge", "guest": "Ga", "share": 0.3, "nitrogen": 0}, "what": "one cell of amorphous Ge₀.₇Ga₀.₃O₁.₈₅", "formula": "Ga12Ge28O74", "method": "Quenched from the melt with the learned potential PET-MAD, which also gave the vibrations, and relaxed with its cell in r²SCAN (our DFT code). The gap with vibrations is from one snapshot, so its difference from the gap at rest is noisy. A gap is at Γ. It passes over one filled level for every 20 anions, and up to as many empty ones that are spread over fewer than ten atoms. The optical permittivity is from r²SCAN in VASP.", "check_against_measurements": {"summary": "Barriers for holes were compared with 18 photoemission values from three groups, mostly of simple oxides on GaN. A change of insulator within one group's values was 0.63 eV off, against 1.03 eV for predicting no change, but among the metal oxides alone it was hardly better than predicting no change. Barriers for electrons failed the same check (1.6 eV off, no better than no change), and oxynitrides, the interface's own dipole and the other properties are unchecked.", "properties": {"barrier for holes": {"bar": "missed, with an error in a change of 0.63 eV, where 0.5 was allowed and predicting no change gives 1.03", "least_change_taken_as_resolved": "0.65 eV"}}, "failed": {"barrier for electrons": "an error in a change of 1.63 eV, against a bar of 0.50 and 1.60 for predicting no change"}}, "known_limit": "Against 12 measured cases on GaN and SiC, ten of this method's conduction edges were within about 0.8 eV, as often high as low. MgO's was about 3 eV too low, and that of an oxide of Al and Ti 1.5 eV too high. So a change in the barrier for electrons between insulators was no better than predicting none.", "caveats": ["By our own rule, a cell is partly crystallised if its cations' strongest Bragg peak is over half a perfect crystal's. Glassy ones have 0.15 to 0.4 of it, and some lie between.", "The hybrid's gaps of these glasses can miss those of real films by about 2 eV either way. Silica's is 9.9 eV against a measured 8.9 (Afanas'ev and Stesmans, 2000), and MgO's barriers on GaN are 2.3 eV for holes and 0.1 for electrons, against a measured 1.2 and 2.8 (Supardan and colleagues, 2019)."], "quench_ps": 14.7, "partly_crystallised": false, "density_g_cm3": 3.69, "optical_permittivity_zz": 2.61, "gap_ev": {"r2scan": 3.36, "hse06": 4.555, "dielectric_dependent_pbe0": 6.71, "dielectric_dependent_pbe0_with_vibrations": 6.438}, "cations": {"Ga": {"anions_around": 4.083, "median_bond_angstrom": 1.844}, "Ge": {"anions_around": 4.071, "median_bond_angstrom": 1.751}}, "largest_force_left_ev_angstrom": 0.063, "structure_from_learned_potential": {"lattice_angstrom": [[12.334, 0.0, 0.0], [0.0, 12.334, 0.0], [0.0, 0.0, 12.334]], "sites_fractional": [["Ge", 0.8397, 0.5774, 0.3116], ["Ga", 0.6408, 0.8392, 0.7663], ["Ga", 0.2374, 0.9941, 0.07], ["Ga", 0.8833, 0.8183, 0.2363], ["Ge", 0.9806, 0.0225, 0.3367], ["O", 0.9319, 0.0479, 0.6589], ["O", 0.0179, 0.3942, 0.4294], ["O", 0.5069, 0.6159, 0.8624], ["Ge", 0.8025, 0.8752, 0.0451], ["O", 0.1928, 0.4648, 0.5451], ["O", 0.4636, 0.4926, 0.0566], ["O", 0.8425, 0.5077, 0.6562], ["Ge", 0.9979, 0.4349, 0.1588], ["O", 0.3428, 0.1939, 0.9144], ["O", 0.214, 0.2657, 0.433], ["O", 0.6557, 0.3958, 0.1561], ["O", 0.0746, 0.7095, 0.9735], ["O", 0.0634, 0.3159, 0.1987], ["O", 0.9118, 0.6779, 0.249], ["Ga", 0.4265, 0.9532, 0.9018], ["O", 0.7356, 0.241, 0.0159], ["Ge", 0.4531, 0.9599, 0.652], ["Ga", 0.026, 0.4044, 0.9092], ["Ge", 0.2251, 0.2108, 0.5652], ["O", 0.7028, 0.5782, 0.2792], ["O", 0.6659, 0.1572, 0.2117], ["Ge", 0.8503, 0.0247, 0.7701], ["O", 0.9412, 0.8705, 0.0951], ["O", 0.764, 0.0051, 0.0042], ["Ga", 0.0749, 0.8355, 0.0431], ["O", 0.1458, 0.6924, 0.3276], ["Ge", 0.4654, 0.7361, 0.9231], ["Ge", 0.898, 0.3239, 0.4108], ["O", 0.0945, 0.2085, 0.6216], ["O", 0.466, 0.3789, 0.8631], ["O", 0.4592, 0.7231, 0.0634], ["O", 0.8582, 0.2401, 0.302], ["Ge", 0.755, 0.1419, 0.3203], ["O", 0.9954, 0.8791, 0.3196], ["Ge", 0.4339, 0.5032, 0.9181], ["O", 0.5741, 0.384, 0.3585], ["Ge", 0.4237, 0.6036, 0.1359], ["O", 0.7027, 0.7077, 0.7534], ["Ge", 0.3185, 0.4305, 0.6026], ["Ge", 0.0915, 0.9985, 0.8372], ["O", 0.8893, 0.226, 0.5171], ["O", 0.407, 0.0163, 0.7729], ["O", 0.3076, 0.2942, 0.6446], ["O", 0.9373, 0.7228, 0.7826], ["Ge", 0.7735, 0.5094, 0.5347], ["Ge", 0.6046, 0.4796, 0.2584], ["O", 0.8386, 0.0244, 0.3168], ["O", 0.3766, 0.9864, 0.0324], ["O", 0.7023, 0.3669, 0.7803], ["O", 0.8978, 0.455, 0.2629], ["O", 0.1351, 0.132, 0.8369], ["Ge", 0.4723, 0.2505, 0.926], ["O", 0.3352, 0.5144, 0.7125], ["O", 0.1473, 0.9247, 0.7311], ["O", 0.0836, 0.5321, 0.8342], ["O", 0.5502, 0.8525, 0.8977], ["O", 0.946, 0.4253, 0.0301], ["O", 0.503, 0.0531, 0.5579], ["O", 0.0854, 0.5461, 0.1548], ["O", 0.5638, 0.1729, 0.8545], ["O", 0.6322, 0.5088, 0.551], ["O", 0.0341, 0.0512, 0.4651], ["O", 0.1773, 0.6982, 0.7612], ["Ge", 0.8235, 0.1343, 0.9893], ["Ge", 0.8216, 0.44, 0.7813], ["Ge", 0.6088, 0.1504, 0.5549], ["O", 0.2227, 0.9167, 0.3853], ["O", 0.2195, 0.4672, 0.3193], ["O", 0.1566, 0.338, 0.9342], ["O", 0.5516, 0.2802, 0.5618], ["O", 0.7824, 0.7723, 0.9517], ["O", 0.8122, 0.1458, 0.8427], ["Ga", 0.1448, 0.834, 0.2963], ["Ge", 0.1842, 0.5844, 0.2474], ["Ge", 0.0547, 0.6747, 0.8406], ["Ge", 0.5502, 0.4055, 0.4962], ["O", 0.9527, 0.1512, 0.0345], ["O", 0.1467, 0.9375, 0.956], ["O", 0.0629, 0.0771, 0.24], ["O", 0.4932, 0.5684, 0.2529], ["O", 0.351, 0.8108, 0.8653], ["O", 0.8216, 0.5499, 0.8755], ["O", 0.9531, 0.975, 0.8595], ["O", 0.7524, 0.8477, 0.1741], ["O", 0.6981, 0.1412, 0.6621], ["O", 0.5398, 0.852, 0.663], ["Ge", 0.1587, 0.397, 0.4245], ["Ga", 0.6838, 0.2228, 0.7849], ["Ga", 0.2308, 0.5552, 0.8027], ["Ge", 0.9852, 0.1391, 0.5672], ["O", 0.4184, 0.4545, 0.5071], ["O", 0.8394, 0.6055, 0.4527], ["O", 0.7834, 0.3955, 0.4486], ["O", 0.2917, 0.6327, 0.1699], ["O", 0.3034, 0.5568, 0.9283], ["O", 0.6746, 0.1273, 0.4327], ["O", 0.508, 0.2468, 0.0644], ["Ga", 0.2423, 0.9543, 0.5182], ["Ga", 0.0504, 0.1834, 0.1409], ["O", 0.1823, 0.1392, 0.0642], ["O", 0.1728, 0.8788, 0.1518], ["Ga", 0.2579, 0.8275, 0.7467], ["Ge", 0.205, 0.2081, 0.9352], ["Ge", 0.8089, 0.686, 0.8395], ["Ge", 0.6386, 0.2612, 0.1181], ["O", 0.2799, 0.0831, 0.5666], ["O", 0.7482, 0.9361, 0.7589], ["O", 0.3295, 0.8756, 0.6158], ["O", 0.9323, 0.3578, 0.8072]]}, "structure_after_r2scan": {"lattice_angstrom": [[12.25, -0.094, 0.211], [-0.094, 11.916, 0.242], [0.211, 0.242, 12.508]], "sites_fractional": [["Ge", 0.8491, 0.5861, 0.3165], ["Ga", 0.6409, 0.848, 0.7491], ["Ga", 0.2435, 0.9891, 0.0579], ["Ga", 0.8815, 0.8422, 0.2486], ["Ge", 0.9877, 0.0315, 0.3585], ["O", 0.8901, 0.1014, 0.6412], ["O", 0.0344, 0.3898, 0.4224], ["O", 0.495, 0.6317, 0.8601], ["Ge", 0.7953, 0.8604, 0.056], ["O", 0.2044, 0.4774, 0.5277], ["O", 0.4626, 0.5025, 0.0575], ["O", 0.8557, 0.4907, 0.6599], ["Ge", 0.0007, 0.44, 0.1555], ["O", 0.3334, 0.2401, 0.9232], ["O", 0.2341, 0.2673, 0.4335], ["O", 0.6569, 0.3959, 0.1577], ["O", 0.0608, 0.7072, 0.9786], ["O", 0.0409, 0.309, 0.2082], ["O", 0.9158, 0.6935, 0.2486], ["Ga", 0.4566, 0.0091, 0.8817], ["O", 0.7232, 0.2301, 0.0226], ["Ge", 0.4396, 0.9542, 0.6329], ["Ga", 0.0029, 0.4069, 0.9194], ["Ge", 0.2355, 0.2147, 0.5669], ["O", 0.7122, 0.5778, 0.289], ["O", 0.651, 0.1443, 0.2297], ["Ge", 0.8499, 0.0334, 0.762], ["O", 0.9358, 0.8789, 0.0982], ["O", 0.7567, 0.9907, 0.0017], ["Ga", 0.0688, 0.8342, 0.0474], ["O", 0.1444, 0.6867, 0.3209], ["Ge", 0.4605, 0.76, 0.9159], ["Ge", 0.9206, 0.3233, 0.3684], ["O", 0.0969, 0.2138, 0.617], ["O", 0.5008, 0.3852, 0.8819], ["O", 0.4757, 0.7432, 0.0547], ["O", 0.8359, 0.2488, 0.281], ["Ge", 0.7536, 0.1334, 0.3245], ["O", 0.9999, 0.8827, 0.3303], ["Ge", 0.4358, 0.5083, 0.9208], ["O", 0.579, 0.383, 0.3609], ["Ge", 0.437, 0.6203, 0.1317], ["O", 0.6908, 0.7071, 0.7657], ["Ge", 0.3223, 0.4466, 0.5976], ["Ge", 0.0997, 0.0111, 0.8354], ["O", 0.9564, 0.1745, 0.4301], ["O", 0.3932, 0.0117, 0.753], ["O", 0.3095, 0.3042, 0.6449], ["O", 0.9265, 0.7224, 0.7938], ["Ge", 0.8005, 0.4805, 0.5354], ["Ge", 0.6107, 0.4832, 0.2585], ["O", 0.8446, 0.0161, 0.3209], ["O", 0.379, 0.0088, 0.0063], ["O", 0.6921, 0.3485, 0.7624], ["O", 0.9074, 0.4576, 0.2709], ["O", 0.1522, 0.1472, 0.8355], ["Ge", 0.4688, 0.2582, 0.9518], ["O", 0.3271, 0.5321, 0.7036], ["O", 0.1457, 0.9344, 0.73], ["O", 0.074, 0.5286, 0.8395], ["O", 0.5491, 0.8784, 0.8773], ["O", 0.9301, 0.4463, 0.0407], ["O", 0.4907, 0.0469, 0.53], ["O", 0.0988, 0.5457, 0.1479], ["O", 0.54, 0.1528, 0.8791], ["O", 0.6584, 0.4945, 0.5459], ["O", 0.0559, 0.0092, 0.4937], ["O", 0.1695, 0.7029, 0.768], ["Ge", 0.8153, 0.1258, 0.9894], ["Ge", 0.8099, 0.4262, 0.7829], ["Ge", 0.5995, 0.1389, 0.5527], ["O", 0.235, 0.9093, 0.382], ["O", 0.2384, 0.4635, 0.3023], ["O", 0.1196, 0.3329, 0.9731], ["O", 0.5497, 0.2743, 0.5625], ["O", 0.776, 0.7493, 0.973], ["O", 0.79, 0.1384, 0.845], ["Ga", 0.1472, 0.8368, 0.2968], ["Ge", 0.1956, 0.5875, 0.2382], ["Ge", 0.0459, 0.6758, 0.8474], ["Ge", 0.5597, 0.4056, 0.4973], ["O", 0.9428, 0.147, 0.0378], ["O", 0.1421, 0.9403, 0.9535], ["O", 0.0699, 0.0824, 0.2538], ["O", 0.5058, 0.581, 0.246], ["O", 0.3353, 0.8048, 0.8696], ["O", 0.7996, 0.5357, 0.8742], ["O", 0.958, 0.0015, 0.8455], ["O", 0.7465, 0.846, 0.1879], ["O", 0.6489, 0.1069, 0.6795], ["O", 0.5401, 0.8555, 0.6496], ["Ge", 0.1754, 0.3999, 0.4156], ["Ga", 0.6599, 0.2037, 0.7872], ["Ga", 0.2259, 0.5563, 0.8049], ["Ge", 0.0024, 0.1307, 0.5581], ["O", 0.4357, 0.4721, 0.5132], ["O", 0.861, 0.5896, 0.4548], ["O", 0.8214, 0.3544, 0.4699], ["O", 0.3024, 0.6507, 0.1622], ["O", 0.2947, 0.5174, 0.924], ["O", 0.7013, 0.1231, 0.4544], ["O", 0.5021, 0.241, 0.0855], ["Ga", 0.2194, 0.9555, 0.5123], ["Ga", 0.0427, 0.1751, 0.141], ["O", 0.1764, 0.133, 0.0666], ["O", 0.1718, 0.8771, 0.1473], ["Ga", 0.2585, 0.836, 0.7495], ["Ge", 0.1959, 0.2188, 0.9463], ["Ge", 0.795, 0.6814, 0.8496], ["Ge", 0.6357, 0.2544, 0.133], ["O", 0.2768, 0.079, 0.5666], ["O", 0.7734, 0.9164, 0.7513], ["O", 0.3173, 0.8689, 0.6078], ["O", 0.9132, 0.341, 0.8298]]}, "run_times": ["r²SCAN and HSE06 on the channel's crystal in our DFT code (8 atoms): 8 s on 16 vCPUs (Intel Xeon).", "melt, quench and vibrations of the glass with PET-MAD, 6 runs (114 atoms): 1,743 to 1,894 s each on 4 vCPUs (AMD EPYC).", "r²SCAN relaxation of the glass in our DFT code, 6 runs (114 atoms): 150 to 1,273 s each on 16 vCPUs (Intel Xeon).", "levels of the glass in our DFT code, once with HSE06 and twice with dielectric-dependent PBE0, 6 runs (114 atoms): 797 to 2,028 s each on 16 vCPUs (AMD EPYC, Intel Xeon).", "melt and quench of the insulator on the channel with PET-MAD, 10 runs (294 atoms): 966 to 7,443 s each on 16 vCPUs (AMD EPYC, Intel Xeon).", "r²SCAN relaxation of the stack in our DFT code, 10 runs (390 atoms): 240 to 1,177 s each on 16 vCPUs (Intel Xeon)."]}